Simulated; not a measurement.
{"film": "amorphous In–Ga–Zn oxide (In:Ga:Zn = 1:4:1)", "defect": "none", "method": "Plane-wave PAW DFT in VASP 6.6.1, with the potentials In_d, Ga_d_GW, Zn, O and H, at 450 eV, in a periodic amorphous cell of about 72 metal atoms, made self-consistent at the one k-point (¼, ¼, ¼). Each run begins with a rough one in PBEsol, which in a charged cell gives a BRMIX warning, as it starts from neutral atoms. Every run is a single point at a structure that r²SCAN relaxed in our DFT code, in a cell that a learned potential had quenched. The O K edge is the absorption of X-rays by one O's 1s electron, in the dipole approximation, as the mean of three polarisations. The cell is made self-consistent, without spin, with a whole 1s electron or half of one taken from that O and from the cell, in the meta-GGA r²SCAN or LAK. With that density held, the empty levels are found at four special k-points. A line's energy is its level, plus the cost in total energy of the whole hole in the same functional, plus one constant for each method, which puts crystalline ZnO's highest peak at 537.6 eV, the median of seven published spectra, which span 1.1 eV. Lines are Gaussians, 1 eV wide at half height, and there are no vibrations or excitations of a second electron. Everything is for 528 to 548 eV. The edge is where the cross-section first reaches 0.25 Mb, the mean energy is weighted by it, and a peak is a maximum that stands out by 3% of the highest. An initial-state shift is the depth of r²SCAN's 1s level with no hole, less the mean in the perfect cell. The O were drawn at random. In, Ga and Zn count as bonded to O within 2.65, 2.35 and 2.5 Å, and to H within 2.45, 2.2 and 2.25, and H to O within 1.3.", "film's_making": "The film is modelled by 8 cubic, periodic and stoichiometric cells of 174 atoms, with no surface and no hydrogen of their own. A learned potential cooled each from a melt, at 10 K/ps from 1,900 to 700 K, at no pressure. r²SCAN relaxed the cells to zero pressure, though a cube keeps a shear stress of about 1 GPa, and aged them: it put a vacancy (neutral, and +2) or a proton at each O, or a hydride beside each metal atom, relaxed, undid that and relaxed again, and kept any form that was over 0.04 eV lower with no O–O or metal–metal bond. A wider search can still find lower ones. A sputtered or ALD film isn't made so, and its structure may differ.", "known_errors": "At three sites in r²SCAN with a whole hole, a 3×3×3 mesh in place of the four k-points changed the cross-section by 1% on average, and moved the edge and peaks by at most 0.1 eV, though a faint peak can come or go. No larger cell was tried, and no second code has repeated a spectrum.", "lab_check": "Six measured peaks of crystalline β-Ga₂O₃, In₂O₃ and Mg(OH)₂ were compared with our nearest ones. On the scale that we had fixed beforehand, from the highest peaks of ZnO and MgO, r²SCAN's with a whole hole were 1.0 eV off on average, or 30% of the peaks' spacing, which misses our bar of 15%. That matched different peaks of MgO, so after seeing the spectra we set the scale here on ZnO alone. On it the miss is 0.5 eV (15%) with a whole hole in either functional, which is no fresh test. Half a hole does as well on the oxides, but gives no separate first peak in the hydroxide. The heights weren't checked, and we found no measured spectrum of a film like these or of a defect.", "series": "O K edges: perfect cells of amorphous In–Ga–Zn oxide (In:Ga:Zn = 1:4:1)", "cell": {"name": "cell 8", "atoms": "In12 Ga48 Zn12 O102", "side_Å": 12.8, "film's_density_g/cm³": 5.53}, "atoms": [{"O": "atom 106", "neighbours_(and_how_many_O_each_metal_has)": "Ga at 1.87 Å (5 O), Ga at 1.92 Å (5 O), In at 2.10 Å (5 O)", "initial-state_shift_in_r²SCAN_eV": -0.26, "cross-section_in_Mb_at_every_0.5_eV_from_528_eV": {"r²SCAN, whole hole": "0.00 0.00 0.00 0.00 0.00 0.00 0.03 0.08 0.14 0.22 0.42 0.67 0.78 0.90 1.06 1.11 1.01 0.86 0.76 0.77 0.89 1.00 0.88 0.67 0.54 0.47 0.43 0.37 0.35 0.35 0.34 0.29 0.25 0.24 0.28 0.34 0.37 0.38 0.41 0.45 0.47"}, "peaks_in_eV_(and_Mb)": {"r²SCAN, whole hole": "535.4 (1.12), 538.5 (1.00)", "r²SCAN, half a hole": "536.0 (1.04), 538.5 (1.26)", "LAK, whole hole": "535.5 (1.11), 538.5 (0.95)"}, "edge_eV": {"r²SCAN, whole hole": 532.6, "r²SCAN, half a hole": 532.47, "LAK, whole hole": 532.6}, "mean_energy_eV": {"r²SCAN, whole hole": 538.72, "r²SCAN, half a hole": 539.07, "LAK, whole hole": 538.7}}, {"O": "atom 137", "neighbours_(and_how_many_O_each_metal_has)": "Ga at 1.84 Å (4 O), Zn at 1.98 Å (4 O), Zn at 2.09 Å (4 O), Zn at 2.16 Å (4 O)", "initial-state_shift_in_r²SCAN_eV": 0.14, "cross-section_in_Mb_at_every_0.5_eV_from_528_eV": {"r²SCAN, whole hole": "0.00 0.00 0.00 0.00 0.00 0.00 0.01 0.03 0.11 0.28 0.52 0.78 0.95 1.02 1.14 1.07 0.93 0.87 0.85 0.91 0.94 0.88 0.83 0.76 0.59 0.47 0.42 0.39 0.36 0.32 0.28 0.26 0.26 0.27 0.32 0.34 0.33 0.32 0.30 0.31 0.33"}, "peaks_in_eV_(and_Mb)": {"r²SCAN, whole hole": "535.1 (1.15), 537.9 (0.94), 545.4 (0.34)", "r²SCAN, half a hole": "535.3 (1.14), 538.8 (1.22), 545.0 (0.40)", "LAK, whole hole": "535.1 (1.11), 538.0 (0.90), 545.4 (0.33)"}, "edge_eV": {"r²SCAN, whole hole": 532.42, "r²SCAN, half a hole": 532.48, "LAK, whole hole": 532.34}, "mean_energy_eV": {"r²SCAN, whole hole": 538.4, "r²SCAN, half a hole": 538.81, "LAK, whole hole": 538.35}}, {"O": "atom 85", "neighbours_(and_how_many_O_each_metal_has)": "Ga at 1.92 Å (6 O), Ga at 2.04 Å (5 O), In at 2.12 Å (6 O), In at 2.28 Å (6 O)", "initial-state_shift_in_r²SCAN_eV": -0.15, "cross-section_in_Mb_at_every_0.5_eV_from_528_eV": {"r²SCAN, whole hole": "0.00 0.00 0.00 0.00 0.00 0.00 0.01 0.03 0.08 0.21 0.48 0.87 1.18 1.22 0.96 0.64 0.47 0.47 0.52 0.60 0.81 0.93 0.87 0.83 0.95 1.05 0.91 0.74 0.59 0.43 0.35 0.31 0.28 0.28 0.30 0.30 0.29 0.28 0.26 0.26 0.26"}, "peaks_in_eV_(and_Mb)": {"r²SCAN, whole hole": "534.3 (1.24), 538.5 (0.93), 540.4 (1.05)", "r²SCAN, half a hole": "534.3 (1.16), 540.6 (1.29)", "LAK, whole hole": "534.3 (1.21), 538.5 (0.89), 540.5 (0.99)"}, "edge_eV": {"r²SCAN, whole hole": 532.6, "r²SCAN, half a hole": 532.51, "LAK, whole hole": 532.6}, "mean_energy_eV": {"r²SCAN, whole hole": 538.79, "r²SCAN, half a hole": 539.15, "LAK, whole hole": 538.8}}, {"O": "atom 94", "neighbours_(and_how_many_O_each_metal_has)": "Ga at 1.84 Å (4 O), Ga at 1.88 Å (5 O), Ga at 1.93 Å (5 O)", "initial-state_shift_in_r²SCAN_eV": -0.03, "cross-section_in_Mb_at_every_0.5_eV_from_528_eV": {"r²SCAN, whole hole": "0.00 0.00 0.00 0.00 0.00 0.00 0.00 0.01 0.04 0.10 0.21 0.47 0.84 1.02 1.11 1.19 1.03 0.81 0.74 0.75 0.73 0.77 0.80 0.79 0.80 0.74 0.62 0.55 0.51 0.49 0.43 0.40 0.42 0.41 0.36 0.32 0.32 0.33 0.36 0.36 0.34"}, "peaks_in_eV_(and_Mb)": {"r²SCAN, whole hole": "535.4 (1.20), 539.0 (0.80)", "r²SCAN, half a hole": "535.5 (1.17), 538.4 (0.98), 539.9 (1.01), 543.9 (0.59)", "LAK, whole hole": "535.5 (1.14), 539.0 (0.77)"}, "edge_eV": {"r²SCAN, whole hole": 533.11, "r²SCAN, half a hole": 533.14, "LAK, whole hole": 533.05}, "mean_energy_eV": {"r²SCAN, whole hole": 539.09, "r²SCAN, half a hole": 539.6, "LAK, whole hole": 539.06}}, {"O": "atom 98", "neighbours_(and_how_many_O_each_metal_has)": "Ga at 1.84 Å (4 O), Ga at 1.88 Å (4 O), In at 2.15 Å (6 O)", "initial-state_shift_in_r²SCAN_eV": -0.23, "cross-section_in_Mb_at_every_0.5_eV_from_528_eV": {"r²SCAN, whole hole": "0.00 0.00 0.00 0.00 0.00 0.00 0.01 0.05 0.15 0.29 0.51 0.81 1.01 1.05 0.89 0.72 0.67 0.70 0.76 0.88 0.93 0.90 0.86 0.82 0.75 0.65 0.59 0.54 0.49 0.43 0.37 0.31 0.27 0.26 0.25 0.25 0.25 0.25 0.26 0.30 0.34"}, "peaks_in_eV_(and_Mb)": {"r²SCAN, whole hole": "534.3 (1.06), 537.9 (0.93)", "r²SCAN, half a hole": "534.6 (0.98), 538.5 (1.13)", "LAK, whole hole": "534.3 (1.03), 537.9 (0.89)"}, "edge_eV": {"r²SCAN, whole hole": 532.38, "r²SCAN, half a hole": 532.54, "LAK, whole hole": 532.34}, "mean_energy_eV": {"r²SCAN, whole hole": 538.54, "r²SCAN, half a hole": 539.02, "LAK, whole hole": 538.5}}, {"O": "atom 92", "neighbours_(and_how_many_O_each_metal_has)": "Ga at 1.87 Å (4 O), Ga at 1.94 Å (6 O), Zn at 1.95 Å (4 O), Zn at 2.39 Å (5 O)", "initial-state_shift_in_r²SCAN_eV": -0.4, "cross-section_in_Mb_at_every_0.5_eV_from_528_eV": {"r²SCAN, whole hole": "0.00 0.00 0.00 0.00 0.00 0.00 0.01 0.03 0.08 0.18 0.35 0.60 0.79 0.85 0.91 0.90 0.81 0.85 1.06 1.16 1.05 0.95 1.00 1.00 0.82 0.64 0.54 0.49 0.41 0.36 0.32 0.28 0.24 0.23 0.23 0.25 0.28 0.31 0.32 0.35 0.38"}, "peaks_in_eV_(and_Mb)": {"r²SCAN, whole hole": "535.2 (0.93), 537.4 (1.16), 539.2 (1.03)", "r²SCAN, half a hole": "535.0 (0.87), 537.7 (1.29), 539.4 (1.39)", "LAK, whole hole": "535.2 (0.90), 537.3 (1.12), 539.3 (0.98)"}, "edge_eV": {"r²SCAN, whole hole": 532.75, "r²SCAN, half a hole": 532.69, "LAK, whole hole": 532.74}, "mean_energy_eV": {"r²SCAN, whole hole": 538.73, "r²SCAN, half a hole": 539.22, "LAK, whole hole": 538.74}}, {"O": "atom 87", "neighbours_(and_how_many_O_each_metal_has)": "Ga at 1.89 Å (4 O), Ga at 1.94 Å (4 O), Ga at 2.00 Å (6 O), Zn at 2.26 Å (5 O)", "initial-state_shift_in_r²SCAN_eV": 0.24, "cross-section_in_Mb_at_every_0.5_eV_from_528_eV": {"r²SCAN, whole hole": "0.00 0.00 0.00 0.00 0.00 0.00 0.00 0.01 0.05 0.14 0.30 0.61 1.06 1.27 1.14 0.94 0.71 0.63 0.76 0.88 0.89 0.86 0.90 0.93 0.90 0.69 0.58 0.60 0.59 0.57 0.48 0.37 0.30 0.28 0.30 0.32 0.31 0.29 0.31 0.32 0.29"}, "peaks_in_eV_(and_Mb)": {"r²SCAN, whole hole": "534.5 (1.27), 539.6 (0.93)", "r²SCAN, half a hole": "534.7 (1.16), 539.6 (1.16), 545.2 (0.41)", "LAK, whole hole": "534.4 (1.22), 539.8 (0.91)"}, "edge_eV": {"r²SCAN, whole hole": 532.88, "r²SCAN, half a hole": 532.98, "LAK, whole hole": 532.85}, "mean_energy_eV": {"r²SCAN, whole hole": 538.84, "r²SCAN, half a hole": 539.31, "LAK, whole hole": 538.85}}, {"O": "atom 159", "neighbours_(and_how_many_O_each_metal_has)": "Ga at 1.82 Å (4 O), Ga at 1.88 Å (5 O), Zn at 2.06 Å (5 O)", "initial-state_shift_in_r²SCAN_eV": -0.3, "cross-section_in_Mb_at_every_0.5_eV_from_528_eV": {"r²SCAN, whole hole": "0.00 0.00 0.00 0.00 0.00 0.00 0.02 0.07 0.17 0.35 0.48 0.61 0.77 1.01 1.20 1.05 0.77 0.67 0.71 0.86 0.99 0.94 0.79 0.65 0.57 0.51 0.47 0.46 0.44 0.38 0.34 0.33 0.33 0.33 0.37 0.39 0.38 0.39 0.40 0.40 0.40"}, "peaks_in_eV_(and_Mb)": {"r²SCAN, whole hole": "535.0 (1.20), 538.1 (1.00)", "r²SCAN, half a hole": "535.1 (1.08), 538.3 (1.22)", "LAK, whole hole": "535.0 (1.16), 538.1 (0.95)"}, "edge_eV": {"r²SCAN, whole hole": 532.23, "r²SCAN, half a hole": 532.42, "LAK, whole hole": 532.21}, "mean_energy_eV": {"r²SCAN, whole hole": 538.8, "r²SCAN, half a hole": 539.21, "LAK, whole hole": 538.78}}], "mean_spectrum_of_those_atoms": {"cross-section_in_Mb_at_every_0.5_eV_from_528_eV": {"r²SCAN, whole hole": "0.00 0.00 0.00 0.00 0.00 0.00 0.01 0.04 0.10 0.22 0.41 0.68 0.92 1.04 1.05 0.95 0.80 0.73 0.77 0.85 0.90 0.91 0.87 0.81 0.74 0.65 0.57 0.52 0.47 0.42 0.36 0.32 0.29 0.29 0.30 0.31 0.32 0.32 0.33 0.34 0.35", "r²SCAN, half a hole": "0.00 0.00 0.00 0.00 0.00 0.01 0.03 0.07 0.12 0.21 0.36 0.55 0.75 0.92 1.01 0.96 0.86 0.82 0.85 0.93 1.05 1.11 1.09 1.05 0.98 0.89 0.80 0.73 0.65 0.57 0.48 0.41 0.38 0.37 0.38 0.38 0.37 0.38 0.39 0.40 0.40", "LAK, whole hole": "0.00 0.00 0.00 0.00 0.00 0.00 0.01 0.04 0.11 0.23 0.42 0.68 0.91 1.01 1.02 0.93 0.79 0.71 0.74 0.81 0.86 0.86 0.83 0.77 0.71 0.63 0.55 0.50 0.46 0.41 0.37 0.32 0.29 0.28 0.29 0.31 0.31 0.31 0.32 0.33 0.34"}, "peaks_in_eV_(and_Mb)": {"r²SCAN, whole hole": "534.8 (1.06), 538.2 (0.91)", "r²SCAN, half a hole": "535.1 (1.01), 538.6 (1.11)", "LAK, whole hole": "534.7 (1.03), 538.2 (0.86)"}, "edge_eV": {"r²SCAN, whole hole": 532.6, "r²SCAN, half a hole": 532.65, "LAK, whole hole": 532.57}, "mean_energy_eV": {"r²SCAN, whole hole": 538.74, "r²SCAN, half a hole": 539.17, "LAK, whole hole": 538.72}}, "run_times": ["r²SCAN ground state, with core levels and field gradients, in VASP (174 atoms): 799 s on 16 vCPUs (AMD EPYC).", "r²SCAN single point with a core hole, and its absorption at that density, in VASP, 8 runs (174 atoms): 2,163 to 3,170 s each on 16 vCPUs (AMD EPYC, Intel Xeon).", "r²SCAN single point with half a core hole, and its absorption at that density, in VASP, 8 runs (174 atoms): 2,378 to 3,102 s each on 16 vCPUs (AMD EPYC, Intel Xeon).", "LAK single point with a core hole, and its absorption at that density, in VASP, 8 runs (174 atoms): 2,328 to 3,017 s each on 16 vCPUs (AMD EPYC, Intel Xeon).", "LAK ground state, with core levels and field gradients, in VASP (174 atoms): 849 s on 16 vCPUs (AMD EPYC)."]}